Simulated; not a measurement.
{"material": "amorphous Ta₀.₇Mg₀.₃O₂.₀₅ on GaN", "family": "amorphous insulators on GaN and silicon carbide", "design": {"channel": "GaN", "host": "Ta", "guest": "Mg", "share": 0.3, "nitrogen": 0}, "what": "one periodic stack of amorphous Ta₀.₇Mg₀.₃O₂.₀₅ and GaN(0001), with two interfaces", "formula": "Ga120Mg11Ta26H18N120O85", "method": "Quenched from the melt with the learned potential PET-MAD, and partly relaxed in r²SCAN with the channel's inner planes held. The barriers use this stack's line-up, HSE06 edges for the channel, and dielectric-dependent PBE0 edges for the vibrating glass. The channel is two mirrored halves, whose backs are capped with hydrogen and face each other across a gap.", "check_against_measurements": {"summary": "Barriers for holes were compared with 18 photoemission values from three groups, mostly of simple oxides on GaN. A change of insulator within one group's values was 0.63 eV off, against 1.03 eV for predicting no change, but among the metal oxides alone it was hardly better than predicting no change. Barriers for electrons failed the same check (1.6 eV off, no better than no change), and oxynitrides, the interface's own dipole and the other properties are unchecked.", "properties": {"barrier for holes": {"bar": "missed, with an error in a change of 0.63 eV, where 0.5 was allowed and predicting no change gives 1.03", "least_change_taken_as_resolved": "0.65 eV"}}, "failed": {"barrier for electrons": "an error in a change of 1.63 eV, against a bar of 0.50 and 1.60 for predicting no change"}}, "known_limit": "Against 12 measured cases on GaN and SiC, ten of this method's conduction edges were within about 0.8 eV, as often high as low. MgO's was about 3 eV too low, and that of an oxide of Al and Ti 1.5 eV too high. So a change in the barrier for electrons between insulators was no better than predicting none.", "caveats": ["By our own rule, a cell is partly crystallised if its cations' strongest Bragg peak is over half a perfect crystal's. Glassy ones have 0.15 to 0.4 of it, and some lie between.", "The hybrid's gaps of these glasses can miss those of real films by about 2 eV either way. Silica's is 9.9 eV against a measured 8.9 (Afanas'ev and Stesmans, 2000), and MgO's barriers on GaN are 2.3 eV for holes and 0.1 for electrons, against a measured 1.2 and 2.8 (Supardan and colleagues, 2019)."], "against_photoemission": "This very pair wasn't compared. In the check's Ta₂O₅ on GaN, the insulator's conduction edge over the channel's valence edge is 0.78 eV above one group's measured value, and the barrier for holes is 0.44 eV above one group's measured value. This design may miss by another amount.", "quench_ps": 13.8, "partly_crystallised": false, "strongest_bragg_peak_of_the_cations": 0.34, "barriers_ev": {"electrons": 1.738, "holes": 1.076}, "r2scan_gap_at_one_k_point_ev": 2.397, "largest_force_left_ev_angstrom": 0.084, "structure_from_learned_potential": {"lattice_angstrom": [[9.567, 5.524, 0.0], [-9.567, 5.524, 0.0], [0.0, 0.0, 47.007]], "sites_fractional": [["Ga", 0.004, 0.5098, 0.5946], ["Ga", 0.1731, 0.8399, 0.5973], ["Ga", 0.0041, 0.0042, 0.6001], ["Ga", 0.1688, 0.3373, 0.5949], ["Ga", 0.3377, 0.6722, 0.5971], ["Ga", 0.3383, 0.1723, 0.5952], ["Ga", 0.5069, 0.505, 0.5971], ["Ga", 0.6722, 0.8388, 0.5966], ["Ga", 0.5057, 0.0022, 0.5944], ["Ga", 0.6734, 0.3404, 0.5959], ["Ga", 0.8373, 0.6731, 0.5953], ["Ga", 0.8324, 0.175, 0.6009], ["N", 0.1749, 0.6764, 0.5823], ["N", 0.3386, 0.005, 0.5825], ["N", 0.1684, 0.1694, 0.5837], ["N", 0.339, 0.5046, 0.5835], ["N", 0.5048, 0.8343, 0.5829], ["N", 0.5053, 0.3388, 0.5831], ["N", 0.6698, 0.6726, 0.5823], ["N", 0.8385, 0.0086, 0.5854], ["N", 0.67, 0.1712, 0.583], ["N", 0.8375, 0.5079, 0.582], ["N", 0.0068, 0.8412, 0.5836], ["N", 0.9994, 0.3367, 0.5837], ["Ga", 0.1683, 0.6687, 0.5413], ["Ga", 0.3335, 1.0, 0.5413], ["Ga", 0.166, 0.166, 0.5418], ["Ga", 0.3346, 0.501, 0.5417], ["Ga", 0.5006, 0.8327, 0.5414], ["Ga", 0.501, 0.3343, 0.5415], ["Ga", 0.6669, 0.6675, 0.5413], ["Ga", 0.8347, 0.002, 0.543], ["Ga", 0.6681, 0.1674, 0.5417], ["Ga", 0.8338, 0.5012, 0.541], ["Ga", 0.0014, 0.8351, 0.5421], ["Ga", 0.9987, 0.3327, 0.542], ["N", 0.0, 0.5, 0.528], ["N", 0.1667, 0.8333, 0.528], ["N", 0.0, 0.0, 0.528], ["N", 0.1667, 0.3333, 0.528], ["N", 0.3333, 0.6667, 0.528], ["N", 0.3333, 0.1667, 0.528], ["N", 0.5, 0.5, 0.528], ["N", 0.6667, 0.8333, 0.528], ["N", 0.5, 0.0, 0.528], ["N", 0.6667, 0.3333, 0.528], ["N", 0.8333, 0.6667, 0.528], ["N", 0.8333, 0.1667, 0.528], ["Ga", 0.0, 0.5, 0.4864], ["Ga", 0.1667, 0.8333, 0.4864], ["Ga", 0.0, 0.0, 0.4864], ["Ga", 0.1667, 0.3333, 0.4864], ["Ga", 0.3333, 0.6667, 0.4864], ["Ga", 0.3333, 0.1667, 0.4864], ["Ga", 0.5, 0.5, 0.4864], ["Ga", 0.6667, 0.8333, 0.4864], ["Ga", 0.5, 0.0, 0.4864], ["Ga", 0.6667, 0.3333, 0.4864], ["Ga", 0.8333, 0.6667, 0.4864], ["Ga", 0.8333, 0.1667, 0.4864], ["N", 0.1667, 0.6667, 0.4728], ["N", 0.3333, 1.0, 0.4728], ["N", 0.1667, 0.1667, 0.4728], ["N", 0.3333, 0.5, 0.4728], ["N", 0.5, 0.8333, 0.4728], ["N", 0.5, 0.3333, 0.4728], ["N", 0.6667, 0.6667, 0.4728], ["N", 0.8333, 1.0, 0.4728], ["N", 0.6667, 0.1667, 0.4728], ["N", 0.8333, 0.5, 0.4728], ["N", 0.0, 0.8333, 0.4728], ["N", 1.0, 0.3333, 0.4728], ["Ga", 0.1667, 0.6667, 0.4311], ["Ga", 0.3333, 1.0, 0.4311], ["Ga", 0.1667, 0.1667, 0.4311], ["Ga", 0.3333, 0.5, 0.4311], ["Ga", 0.5, 0.8333, 0.4311], ["Ga", 0.5, 0.3333, 0.4311], ["Ga", 0.6667, 0.6667, 0.4311], ["Ga", 0.8333, 1.0, 0.4311], ["Ga", 0.6667, 0.1667, 0.4311], ["Ga", 0.8333, 0.5, 0.4311], ["Ga", 0.0, 0.8333, 0.4311], ["Ga", 1.0, 0.3333, 0.4311], ["N", 0.0, 0.5, 0.4175], ["N", 0.1667, 0.8333, 0.4175], ["N", 0.0, 0.0, 0.4175], ["N", 0.1667, 0.3333, 0.4175], ["N", 0.3333, 0.6667, 0.4175], ["N", 0.3333, 0.1667, 0.4175], ["N", 0.5, 0.5, 0.4175], ["N", 0.6667, 0.8333, 0.4175], ["N", 0.5, 0.0, 0.4175], ["N", 0.6667, 0.3333, 0.4175], ["N", 0.8333, 0.6667, 0.4175], ["N", 0.8333, 0.1667, 0.4175], ["Ga", 0.0, 0.5, 0.3759], ["Ga", 0.1667, 0.8333, 0.3759], ["Ga", 0.0, 0.0, 0.3759], ["Ga", 0.1667, 0.3333, 0.3759], ["Ga", 0.3333, 0.6667, 0.3759], ["Ga", 0.3333, 0.1667, 0.3759], ["Ga", 0.5, 0.5, 0.3759], ["Ga", 0.6667, 0.8333, 0.3759], ["Ga", 0.5, 0.0, 0.3759], ["Ga", 0.6667, 0.3333, 0.3759], ["Ga", 0.8333, 0.6667, 0.3759], ["Ga", 0.8333, 0.1667, 0.3759], ["N", 0.1667, 0.6667, 0.3623], ["N", 0.3333, 1.0, 0.3623], ["N", 0.1667, 0.1667, 0.3623], ["N", 0.3333, 0.5, 0.3623], ["N", 0.5, 0.8333, 0.3623], ["N", 0.5, 0.3333, 0.3623], ["N", 0.6667, 0.6667, 0.3623], ["N", 0.8333, 1.0, 0.3623], ["N", 0.6667, 0.1667, 0.3623], ["N", 0.8333, 0.5, 0.3623], ["N", 0.0, 0.8333, 0.3623], ["N", 1.0, 0.3333, 0.3623], ["H", 0.3333, 1.0, 0.3406], ["H", 0.1667, 0.1667, 0.3406], ["H", 0.3333, 0.5, 0.3406], ["H", 0.5, 0.8333, 0.3406], ["H", 0.6667, 0.6667, 0.3406], ["H", 0.6667, 0.1667, 0.3406], ["H", 0.8333, 0.5, 0.3406], ["H", 0.0, 0.8333, 0.3406], ["H", 1.0, 0.3333, 0.3406], ["Ga", 0.995, 0.4948, 0.0009], ["Ga", 0.1638, 0.826, 0.9966], ["Ga", 0.994, 0.9931, 0.9989], ["Ga", 0.1637, 0.3318, 0.9997], ["Ga", 0.3312, 0.6675, 0.0007], ["Ga", 0.3295, 0.1605, 0.0012], ["Ga", 0.4919, 0.4964, 0.0027], ["Ga", 0.6628, 0.8341, 0.003], ["Ga", 0.5001, 0.9986, 0.0012], ["Ga", 0.6595, 0.3286, 0.0016], ["Ga", 0.8252, 0.6617, 0.0006], ["Ga", 0.8373, 0.1689, 0.9972], ["N", 0.1611, 0.6626, 0.0133], ["N", 0.3285, 0.9909, 0.0136], ["N", 0.1611, 0.1613, 0.0123], ["N", 0.3269, 0.4994, 0.0141], ["N", 0.4973, 0.8329, 0.015], ["N", 0.4932, 0.3287, 0.0152], ["N", 0.6622, 0.6651, 0.0146], ["N", 0.8338, 0.0021, 0.0134], ["N", 0.6697, 0.1668, 0.0132], ["N", 0.8276, 0.4975, 0.0133], ["N", 0.9973, 0.8273, 0.0121], ["N", 0.9976, 0.3299, 0.0142], ["Ga", 0.1659, 0.6668, 0.0548], ["Ga", 0.3322, 0.9978, 0.055], ["Ga", 0.1657, 0.166, 0.0547], ["Ga", 0.3318, 0.5, 0.0555], ["Ga", 0.4994, 0.8333, 0.056], ["Ga", 0.4991, 0.3323, 0.056], ["Ga", 0.6666, 0.6666, 0.0559], ["Ga", 0.8345, 0.0018, 0.055], ["Ga", 0.6682, 0.1667, 0.055], ["Ga", 0.8329, 0.4999, 0.0552], ["Ga", 0.0007, 0.8328, 0.0544], ["Ga", 0.9994, 0.3323, 0.0551], ["N", 0.0, 0.5, 0.0689], ["N", 0.1667, 0.8333, 0.0689], ["N", 0.0, 0.0, 0.0689], ["N", 0.1667, 0.3333, 0.0689], ["N", 0.3333, 0.6667, 0.0689], ["N", 0.3333, 0.1667, 0.0689], ["N", 0.5, 0.5, 0.0689], ["N", 0.6667, 0.8333, 0.0689], ["N", 0.5, 0.0, 0.0689], ["N", 0.6667, 0.3333, 0.0689], ["N", 0.8333, 0.6667, 0.0689], ["N", 0.8333, 0.1667, 0.0689], ["Ga", 0.0, 0.5, 0.1105], ["Ga", 0.1667, 0.8333, 0.1105], ["Ga", 0.0, 0.0, 0.1105], ["Ga", 0.1667, 0.3333, 0.1105], ["Ga", 0.3333, 0.6667, 0.1105], ["Ga", 0.3333, 0.1667, 0.1105], ["Ga", 0.5, 0.5, 0.1105], ["Ga", 0.6667, 0.8333, 0.1105], ["Ga", 0.5, 0.0, 0.1105], ["Ga", 0.6667, 0.3333, 0.1105], ["Ga", 0.8333, 0.6667, 0.1105], ["Ga", 0.8333, 0.1667, 0.1105], ["N", 0.1667, 0.6667, 0.1241], ["N", 0.3333, 1.0, 0.1241], ["N", 0.1667, 0.1667, 0.1241], ["N", 0.3333, 0.5, 0.1241], ["N", 0.5, 0.8333, 0.1241], ["N", 0.5, 0.3333, 0.1241], ["N", 0.6667, 0.6667, 0.1241], ["N", 0.8333, 1.0, 0.1241], ["N", 0.6667, 0.1667, 0.1241], ["N", 0.8333, 0.5, 0.1241], ["N", 0.0, 0.8333, 0.1241], ["N", 1.0, 0.3333, 0.1241], ["Ga", 0.1667, 0.6667, 0.1658], ["Ga", 0.3333, 1.0, 0.1658], ["Ga", 0.1667, 0.1667, 0.1658], ["Ga", 0.3333, 0.5, 0.1658], ["Ga", 0.5, 0.8333, 0.1658], ["Ga", 0.5, 0.3333, 0.1658], ["Ga", 0.6667, 0.6667, 0.1658], ["Ga", 0.8333, 1.0, 0.1658], ["Ga", 0.6667, 0.1667, 0.1658], ["Ga", 0.8333, 0.5, 0.1658], ["Ga", 0.0, 0.8333, 0.1658], ["Ga", 1.0, 0.3333, 0.1658], ["N", 0.0, 0.5, 0.1794], ["N", 0.1667, 0.8333, 0.1794], ["N", 0.0, 0.0, 0.1794], ["N", 0.1667, 0.3333, 0.1794], ["N", 0.3333, 0.6667, 0.1794], ["N", 0.3333, 0.1667, 0.1794], ["N", 0.5, 0.5, 0.1794], ["N", 0.6667, 0.8333, 0.1794], ["N", 0.5, 0.0, 0.1794], ["N", 0.6667, 0.3333, 0.1794], ["N", 0.8333, 0.6667, 0.1794], ["N", 0.8333, 0.1667, 0.1794], ["Ga", 0.0, 0.5, 0.221], ["Ga", 0.1667, 0.8333, 0.221], ["Ga", 0.0, 0.0, 0.221], ["Ga", 0.1667, 0.3333, 0.221], ["Ga", 0.3333, 0.6667, 0.221], ["Ga", 0.3333, 0.1667, 0.221], ["Ga", 0.5, 0.5, 0.221], ["Ga", 0.6667, 0.8333, 0.221], ["Ga", 0.5, 0.0, 0.221], ["Ga", 0.6667, 0.3333, 0.221], ["Ga", 0.8333, 0.6667, 0.221], ["Ga", 0.8333, 0.1667, 0.221], ["N", 0.1667, 0.6667, 0.2346], ["N", 0.3333, 1.0, 0.2346], ["N", 0.1667, 0.1667, 0.2346], ["N", 0.3333, 0.5, 0.2346], ["N", 0.5, 0.8333, 0.2346], ["N", 0.5, 0.3333, 0.2346], ["N", 0.6667, 0.6667, 0.2346], ["N", 0.8333, 1.0, 0.2346], ["N", 0.6667, 0.1667, 0.2346], ["N", 0.8333, 0.5, 0.2346], ["N", 0.0, 0.8333, 0.2346], ["N", 1.0, 0.3333, 0.2346], ["H", 0.3333, 1.0, 0.2563], ["H", 0.1667, 0.1667, 0.2563], ["H", 0.3333, 0.5, 0.2563], ["H", 0.5, 0.8333, 0.2563], ["H", 0.6667, 0.6667, 0.2563], ["H", 0.6667, 0.1667, 0.2563], ["H", 0.8333, 0.5, 0.2563], ["H", 0.0, 0.8333, 0.2563], ["H", 1.0, 0.3333, 0.2563], ["O", 0.7207, 0.3587, 0.6333], ["O", 0.8122, 0.2461, 0.7092], ["O", 0.2533, 0.0361, 0.684], ["Ta", 0.1615, 0.5009, 0.6518], ["O", 0.3261, 0.5072, 0.7996], ["O", 0.3395, 0.9571, 0.92], ["Ta", 0.6752, 0.6798, 0.6566], ["Ta", 0.7867, 0.8122, 0.9412], ["O", 0.3806, 0.8948, 0.6835], ["Ta", 0.7527, 0.303, 0.6681], ["O", 0.3042, 0.0367, 0.8339], ["O", 0.769, 0.6417, 0.96], ["Ta", 0.3685, 0.439, 0.833], ["Mg", 0.7676, 0.2191, 0.8102], ["O", 0.1518, 0.7984, 0.9571], ["O", 0.119, 0.8405, 0.722], ["O", 0.906, 0.3216, 0.9021], ["Ta", 0.5459, 0.7179, 0.8901], ["O", 0.7521, 0.1699, 0.7639], ["Ta", 0.8734, 0.9192, 0.8766], ["O", 0.5181, 0.6635, 0.6822], ["O", 0.4406, 0.2999, 0.9213], ["O", 0.6568, 0.3362, 0.7434], ["Mg", 0.11, 0.9023, 0.8204], ["O", 0.0982, 0.823, 0.7823], ["Ta", 0.2128, 0.4774, 0.7652], ["O", 0.7188, 0.9007, 0.9124], ["O", 0.9532, 0.9349, 0.9601], ["O", 0.6727, 0.8333, 0.6378], ["O", 0.5342, 0.0322, 0.962], ["O", 0.3927, 0.1274, 0.7345], ["Ta", 0.0231, 0.3603, 0.9379], ["O", 0.0333, 0.008, 0.7982], ["Mg", 0.6907, 0.0405, 0.9364], ["O", 0.9209, 0.1709, 0.8264], ["O", 0.6306, 0.1687, 0.9136], ["O", 0.4838, 0.8569, 0.7906], ["O", 0.0555, 0.1956, 0.6812], ["O", 0.8134, 0.1745, 0.64], ["O", 0.04, 0.545, 0.6324], ["O", 0.6737, 0.8752, 0.7464], ["O", 0.9898, 0.9183, 0.8509], ["O", 0.1584, 0.5502, 0.924], ["O", 0.6717, 0.8544, 0.9639], ["O", 0.8594, 0.1796, 0.9569], ["Ta", 0.4614, 0.1198, 0.9379], ["Ta", 0.4048, 0.4996, 0.7075], ["Mg", 0.1078, 0.892, 0.9237], ["O", 0.5636, 0.5089, 0.7229], ["O", 0.1189, 0.7414, 0.9011], ["O", 0.9074, 0.8272, 0.908], ["Ta", 0.7289, 0.3236, 0.8852], ["O", 0.8083, 0.2676, 0.8529], ["Mg", 0.875, 0.0583, 0.6601], ["O", 0.6864, 0.8108, 0.8616], ["O", 0.1475, 0.3324, 0.9607], ["O", 0.0319, 0.4279, 0.7402], ["O", 0.5334, 0.9973, 0.7339], ["O", 0.4245, 0.7722, 0.9053], ["O", 0.7367, 0.4369, 0.6886], ["O", 0.0899, 0.2931, 0.779], ["Ta", 0.8356, 0.3736, 0.7539], ["Ta", 0.2687, 0.2548, 0.9005], ["O", 0.2252, 0.5059, 0.6897], ["O", 0.4267, 0.5755, 0.8651], ["Ta", 0.0962, 0.7172, 0.7548], ["O", 0.3321, 0.1231, 0.9634], ["O", 0.7122, 0.981, 0.689], ["O", 0.092, 0.4891, 0.8614], ["O", 0.0093, 0.0097, 0.6398], ["Mg", 0.5266, 0.305, 0.7094], ["O", 0.176, 0.3552, 0.6346], ["Ta", 0.0863, 0.1804, 0.8087], ["O", 0.8378, 0.7035, 0.6336], ["Ta", 0.7481, 0.0513, 0.7269], ["O", 0.4891, 0.9742, 0.6335], ["O", 0.5662, 0.2497, 0.8631], ["O", 0.977, 0.3948, 0.6754], ["O", 0.3283, 0.6598, 0.637], ["O", 0.4791, 0.4848, 0.9642], ["O", 0.6215, 0.3281, 0.9627], ["Mg", 0.7686, 0.5875, 0.7162], ["O", 0.716, 0.4491, 0.9116], ["O", 0.1444, 0.3233, 0.9031], ["O", 0.8129, 0.7313, 0.6857], ["O", 0.2248, 0.3736, 0.7306], ["O", 0.2923, 0.2489, 0.8113], ["Ta", 0.2623, 0.7404, 0.9308], ["O", 0.9707, 0.457, 0.9627], ["Ta", 0.371, 0.0263, 0.6539], ["Ta", 0.0413, 0.6258, 0.868], ["O", 0.8493, 0.5137, 0.8676], ["O", 0.3733, 0.343, 0.6871], ["O", 0.5522, 0.1742, 0.6754], ["O", 0.0904, 0.7332, 0.8377], ["O", 0.1639, 0.6096, 0.7763], ["O", 0.3453, 0.7188, 0.9631], ["O", 0.3919, 0.6162, 0.745], ["Ta", 0.9874, 0.2854, 0.8637], ["O", 0.1896, 0.875, 0.6368], ["O", 0.5602, 0.187, 0.8038], ["O", 0.1657, 0.0709, 0.9056], ["O", 0.5526, 0.522, 0.6355], ["O", 0.5271, 0.4344, 0.8258], ["Ta", 0.6054, 0.4644, 0.9407], ["O", 0.9061, 0.5841, 0.7436], ["O", 0.3465, 0.1683, 0.6347], ["O", 0.6079, 0.6317, 0.9168], ["O", 0.2987, 0.8034, 0.7414], ["O", 0.1579, 0.314, 0.8437], ["O", 0.9308, 0.1063, 0.8816], ["Mg", 0.5456, 0.1491, 0.7621], ["Ta", 0.4464, 0.2114, 0.8301], ["Ta", 0.3156, 0.9563, 0.7161], ["O", 0.9416, 0.1354, 0.7301], ["Mg", 0.0038, 0.8388, 0.6566], ["O", 0.8585, 0.4047, 0.7915], ["Ta", 0.0333, 0.3116, 0.7071], ["Mg", 0.5245, 0.8515, 0.665], ["O", 0.3499, 0.2908, 0.8652], ["Ta", 0.4818, 0.8184, 0.7548], ["Mg", 0.2148, 0.1956, 0.6628]]}, "structure_after_r2scan": {"lattice_angstrom": [[9.567, 5.524, 0.0], [-9.567, 5.524, 0.0], [0.0, 0.0, 47.007]], "sites_fractional": [["Ga", 0.0043, 0.5081, 0.5948], ["Ga", 0.1731, 0.8382, 0.5973], ["Ga", 0.0045, 0.0025, 0.5999], ["Ga", 0.1691, 0.3361, 0.5949], ["Ga", 0.3376, 0.6703, 0.5972], ["Ga", 0.3389, 0.1707, 0.5954], ["Ga", 0.5073, 0.5034, 0.597], ["Ga", 0.6721, 0.8369, 0.5966], ["Ga", 0.5055, 0.0005, 0.5947], ["Ga", 0.6737, 0.3387, 0.596], ["Ga", 0.8374, 0.6717, 0.5953], ["Ga", 0.8328, 0.173, 0.6006], ["N", 0.1751, 0.6749, 0.5824], ["N", 0.3388, 0.0036, 0.5826], ["N", 0.1693, 0.1684, 0.5838], ["N", 0.3395, 0.5033, 0.5835], ["N", 0.5049, 0.833, 0.583], ["N", 0.5057, 0.3372, 0.5832], ["N", 0.67, 0.6713, 0.5823], ["N", 0.8387, 0.0067, 0.5854], ["N", 0.67, 0.1693, 0.583], ["N", 0.8378, 0.5063, 0.5821], ["N", 0.007, 0.8397, 0.5835], ["N", 0.9999, 0.3356, 0.5836], ["Ga", 0.1683, 0.6685, 0.5415], ["Ga", 0.3335, 0.9999, 0.5414], ["Ga", 0.1662, 0.1659, 0.5419], ["Ga", 0.3347, 0.501, 0.5418], ["Ga", 0.5005, 0.8326, 0.5415], ["Ga", 0.501, 0.3341, 0.5416], ["Ga", 0.6669, 0.6674, 0.5414], ["Ga", 0.8347, 0.0017, 0.543], ["Ga", 0.6679, 0.1672, 0.5418], ["Ga", 0.8339, 0.5011, 0.5411], ["Ga", 0.0015, 0.8349, 0.5421], ["Ga", 0.9987, 0.3327, 0.542], ["N", 0.0, 0.5, 0.528], ["N", 0.1667, 0.8333, 0.528], ["N", 0.0, 0.0, 0.528], ["N", 0.1667, 0.3333, 0.528], ["N", 0.3333, 0.6667, 0.528], ["N", 0.3333, 0.1667, 0.528], ["N", 0.5, 0.5, 0.528], ["N", 0.6667, 0.8333, 0.528], ["N", 0.5, 0.0, 0.528], ["N", 0.6667, 0.3333, 0.528], ["N", 0.8333, 0.6667, 0.528], ["N", 0.8333, 0.1667, 0.528], ["Ga", 0.0, 0.5, 0.4864], ["Ga", 0.1667, 0.8333, 0.4864], ["Ga", 0.0, 0.0, 0.4864], ["Ga", 0.1667, 0.3333, 0.4864], ["Ga", 0.3333, 0.6667, 0.4864], ["Ga", 0.3333, 0.1667, 0.4864], ["Ga", 0.5, 0.5, 0.4864], ["Ga", 0.6667, 0.8333, 0.4864], ["Ga", 0.5, 0.0, 0.4864], ["Ga", 0.6667, 0.3333, 0.4864], ["Ga", 0.8333, 0.6667, 0.4864], ["Ga", 0.8333, 0.1667, 0.4864], ["N", 0.1667, 0.6667, 0.4728], ["N", 0.3333, 1.0, 0.4728], ["N", 0.1667, 0.1667, 0.4728], ["N", 0.3333, 0.5, 0.4728], ["N", 0.5, 0.8333, 0.4728], ["N", 0.5, 0.3333, 0.4728], ["N", 0.6667, 0.6667, 0.4728], ["N", 0.8333, 1.0, 0.4728], ["N", 0.6667, 0.1667, 0.4728], ["N", 0.8333, 0.5, 0.4728], ["N", 0.0, 0.8333, 0.4728], ["N", 1.0, 0.3333, 0.4728], ["Ga", 0.1667, 0.6667, 0.4311], ["Ga", 0.3333, 1.0, 0.4311], ["Ga", 0.1667, 0.1667, 0.4311], ["Ga", 0.3333, 0.5, 0.4311], ["Ga", 0.5, 0.8333, 0.4311], ["Ga", 0.5, 0.3333, 0.4311], ["Ga", 0.6667, 0.6667, 0.4311], ["Ga", 0.8333, 1.0, 0.4311], ["Ga", 0.6667, 0.1667, 0.4311], ["Ga", 0.8333, 0.5, 0.4311], ["Ga", 0.0, 0.8333, 0.4311], ["Ga", 1.0, 0.3333, 0.4311], ["N", 0.0, 0.5, 0.4175], ["N", 0.1667, 0.8333, 0.4175], ["N", 0.0, 0.0, 0.4175], ["N", 0.1667, 0.3333, 0.4175], ["N", 0.3333, 0.6667, 0.4175], ["N", 0.3333, 0.1667, 0.4175], ["N", 0.5, 0.5, 0.4175], ["N", 0.6667, 0.8333, 0.4175], ["N", 0.5, 0.0, 0.4175], ["N", 0.6667, 0.3333, 0.4175], ["N", 0.8333, 0.6667, 0.4175], ["N", 0.8333, 0.1667, 0.4175], ["Ga", 0.0, 0.5, 0.3759], ["Ga", 0.1667, 0.8333, 0.3759], ["Ga", 0.0, 0.0, 0.3759], ["Ga", 0.1667, 0.3333, 0.3759], ["Ga", 0.3333, 0.6667, 0.3759], ["Ga", 0.3333, 0.1667, 0.3759], ["Ga", 0.5, 0.5, 0.3759], ["Ga", 0.6667, 0.8333, 0.3759], ["Ga", 0.5, 0.0, 0.3759], ["Ga", 0.6667, 0.3333, 0.3759], ["Ga", 0.8333, 0.6667, 0.3759], ["Ga", 0.8333, 0.1667, 0.3759], ["N", 0.1667, 0.6667, 0.3623], ["N", 0.3333, 1.0, 0.3623], ["N", 0.1667, 0.1667, 0.3623], ["N", 0.3333, 0.5, 0.3623], ["N", 0.5, 0.8333, 0.3623], ["N", 0.5, 0.3333, 0.3623], ["N", 0.6667, 0.6667, 0.3623], ["N", 0.8333, 1.0, 0.3623], ["N", 0.6667, 0.1667, 0.3623], ["N", 0.8333, 0.5, 0.3623], ["N", 0.0, 0.8333, 0.3623], ["N", 1.0, 0.3333, 0.3623], ["H", 0.3333, 1.0, 0.3406], ["H", 0.1667, 0.1667, 0.3406], ["H", 0.3333, 0.5, 0.3406], ["H", 0.5, 0.8333, 0.3406], ["H", 0.6667, 0.6667, 0.3406], ["H", 0.6667, 0.1667, 0.3406], ["H", 0.8333, 0.5, 0.3406], ["H", 0.0, 0.8333, 0.3406], ["H", 1.0, 0.3333, 0.3406], ["Ga", 0.9941, 0.4938, 0.0005], ["Ga", 0.1625, 0.8247, 0.9968], ["Ga", 0.9927, 0.9919, 0.9989], ["Ga", 0.1627, 0.3308, 0.9991], ["Ga", 0.3302, 0.6666, 0.0006], ["Ga", 0.3286, 0.1593, 0.0013], ["Ga", 0.4908, 0.4949, 0.0024], ["Ga", 0.6621, 0.8337, 0.0029], ["Ga", 0.4986, 0.9979, 0.0012], ["Ga", 0.6587, 0.328, 0.0013], ["Ga", 0.8241, 0.6605, 0.0004], ["Ga", 0.8358, 0.1679, 0.9973], ["N", 0.1601, 0.6614, 0.0134], ["N", 0.3275, 0.9898, 0.0138], ["N", 0.1603, 0.1607, 0.0122], ["N", 0.3257, 0.4982, 0.014], ["N", 0.4963, 0.8322, 0.0149], ["N", 0.4928, 0.3277, 0.0151], ["N", 0.6611, 0.6643, 0.0145], ["N", 0.8331, 0.0015, 0.0135], ["N", 0.6685, 0.1661, 0.0132], ["N", 0.827, 0.4966, 0.0132], ["N", 0.9962, 0.8263, 0.0122], ["N", 0.997, 0.3293, 0.0141], ["Ga", 0.1657, 0.6666, 0.0548], ["Ga", 0.3322, 0.9977, 0.055], ["Ga", 0.1655, 0.1661, 0.0546], ["Ga", 0.3315, 0.4997, 0.0553], ["Ga", 0.4992, 0.8333, 0.0559], ["Ga", 0.4991, 0.3323, 0.0559], ["Ga", 0.6663, 0.6665, 0.0557], ["Ga", 0.8344, 0.0018, 0.055], ["Ga", 0.668, 0.1667, 0.0549], ["Ga", 0.8329, 0.4998, 0.0551], ["Ga", 0.0005, 0.8326, 0.0544], ["Ga", 0.9994, 0.3323, 0.055], ["N", 0.0, 0.5, 0.0689], ["N", 0.1667, 0.8333, 0.0689], ["N", 0.0, 0.0, 0.0689], ["N", 0.1667, 0.3333, 0.0689], ["N", 0.3333, 0.6667, 0.0689], ["N", 0.3333, 0.1667, 0.0689], ["N", 0.5, 0.5, 0.0689], ["N", 0.6667, 0.8333, 0.0689], ["N", 0.5, 0.0, 0.0689], ["N", 0.6667, 0.3333, 0.0689], ["N", 0.8333, 0.6667, 0.0689], ["N", 0.8333, 0.1667, 0.0689], ["Ga", 0.0, 0.5, 0.1105], ["Ga", 0.1667, 0.8333, 0.1105], ["Ga", 0.0, 0.0, 0.1105], ["Ga", 0.1667, 0.3333, 0.1105], ["Ga", 0.3333, 0.6667, 0.1105], ["Ga", 0.3333, 0.1667, 0.1105], ["Ga", 0.5, 0.5, 0.1105], ["Ga", 0.6667, 0.8333, 0.1105], ["Ga", 0.5, 0.0, 0.1105], ["Ga", 0.6667, 0.3333, 0.1105], ["Ga", 0.8333, 0.6667, 0.1105], ["Ga", 0.8333, 0.1667, 0.1105], ["N", 0.1667, 0.6667, 0.1241], ["N", 0.3333, 1.0, 0.1241], ["N", 0.1667, 0.1667, 0.1241], ["N", 0.3333, 0.5, 0.1241], ["N", 0.5, 0.8333, 0.1241], ["N", 0.5, 0.3333, 0.1241], ["N", 0.6667, 0.6667, 0.1241], ["N", 0.8333, 1.0, 0.1241], ["N", 0.6667, 0.1667, 0.1241], ["N", 0.8333, 0.5, 0.1241], ["N", 0.0, 0.8333, 0.1241], ["N", 1.0, 0.3333, 0.1241], ["Ga", 0.1667, 0.6667, 0.1658], ["Ga", 0.3333, 1.0, 0.1658], ["Ga", 0.1667, 0.1667, 0.1658], ["Ga", 0.3333, 0.5, 0.1658], ["Ga", 0.5, 0.8333, 0.1658], ["Ga", 0.5, 0.3333, 0.1658], ["Ga", 0.6667, 0.6667, 0.1658], ["Ga", 0.8333, 1.0, 0.1658], ["Ga", 0.6667, 0.1667, 0.1658], ["Ga", 0.8333, 0.5, 0.1658], ["Ga", 0.0, 0.8333, 0.1658], ["Ga", 1.0, 0.3333, 0.1658], ["N", 0.0, 0.5, 0.1794], ["N", 0.1667, 0.8333, 0.1794], ["N", 0.0, 0.0, 0.1794], ["N", 0.1667, 0.3333, 0.1794], ["N", 0.3333, 0.6667, 0.1794], ["N", 0.3333, 0.1667, 0.1794], ["N", 0.5, 0.5, 0.1794], ["N", 0.6667, 0.8333, 0.1794], ["N", 0.5, 0.0, 0.1794], ["N", 0.6667, 0.3333, 0.1794], ["N", 0.8333, 0.6667, 0.1794], ["N", 0.8333, 0.1667, 0.1794], ["Ga", 0.0, 0.5, 0.221], ["Ga", 0.1667, 0.8333, 0.221], ["Ga", 0.0, 0.0, 0.221], ["Ga", 0.1667, 0.3333, 0.221], ["Ga", 0.3333, 0.6667, 0.221], ["Ga", 0.3333, 0.1667, 0.221], ["Ga", 0.5, 0.5, 0.221], ["Ga", 0.6667, 0.8333, 0.221], ["Ga", 0.5, 0.0, 0.221], ["Ga", 0.6667, 0.3333, 0.221], ["Ga", 0.8333, 0.6667, 0.221], ["Ga", 0.8333, 0.1667, 0.221], ["N", 0.1667, 0.6667, 0.2346], ["N", 0.3333, 1.0, 0.2346], ["N", 0.1667, 0.1667, 0.2346], ["N", 0.3333, 0.5, 0.2346], ["N", 0.5, 0.8333, 0.2346], ["N", 0.5, 0.3333, 0.2346], ["N", 0.6667, 0.6667, 0.2346], ["N", 0.8333, 1.0, 0.2346], ["N", 0.6667, 0.1667, 0.2346], ["N", 0.8333, 0.5, 0.2346], ["N", 0.0, 0.8333, 0.2346], ["N", 1.0, 0.3333, 0.2346], ["H", 0.3333, 1.0, 0.2563], ["H", 0.1667, 0.1667, 0.2563], ["H", 0.3333, 0.5, 0.2563], ["H", 0.5, 0.8333, 0.2563], ["H", 0.6667, 0.6667, 0.2563], ["H", 0.6667, 0.1667, 0.2563], ["H", 0.8333, 0.5, 0.2563], ["H", 0.0, 0.8333, 0.2563], ["H", 1.0, 0.3333, 0.2563], ["O", 0.7189, 0.3527, 0.6334], ["O", 0.8119, 0.2403, 0.7097], ["O", 0.2532, 0.0298, 0.6844], ["Ta", 0.1609, 0.4973, 0.652], ["O", 0.3224, 0.4974, 0.8005], ["O", 0.3332, 0.9524, 0.92], ["Ta", 0.6739, 0.6757, 0.6566], ["Ta", 0.7831, 0.8089, 0.9415], ["O", 0.3786, 0.8878, 0.6836], ["Ta", 0.7534, 0.2979, 0.668], ["O", 0.2968, 0.0254, 0.8336], ["O", 0.765, 0.6379, 0.96], ["Ta", 0.3629, 0.4287, 0.834], ["Mg", 0.7629, 0.2128, 0.81], ["O", 0.1481, 0.7937, 0.9574], ["O", 0.118, 0.8304, 0.7225], ["O", 0.8985, 0.3143, 0.9022], ["Ta", 0.5383, 0.7107, 0.8905], ["O", 0.7484, 0.1607, 0.7634], ["Ta", 0.8644, 0.9088, 0.8765], ["O", 0.516, 0.6572, 0.6821], ["O", 0.4338, 0.2938, 0.9219], ["O", 0.6542, 0.328, 0.7427], ["Mg", 0.1019, 0.8914, 0.8206], ["O", 0.0861, 0.8076, 0.7827], ["Ta", 0.2126, 0.4702, 0.7655], ["O", 0.7133, 0.8939, 0.9124], ["O", 0.9487, 0.9321, 0.9605], ["O", 0.6722, 0.8298, 0.6378], ["O", 0.529, 0.0287, 0.962], ["O", 0.3897, 0.1198, 0.7346], ["Ta", 0.0177, 0.3555, 0.9377], ["O", 0.0284, 0.0003, 0.7989], ["Mg", 0.6856, 0.0352, 0.9366], ["O", 0.9174, 0.1689, 0.8256], ["O", 0.625, 0.1632, 0.9138], ["O", 0.4862, 0.8519, 0.7912], ["O", 0.054, 0.1896, 0.6811], ["O", 0.8143, 0.1705, 0.6398], ["O", 0.0384, 0.5407, 0.6328], ["O", 0.6708, 0.867, 0.7462], ["O", 0.9796, 0.9032, 0.8512], ["O", 0.1535, 0.5446, 0.9234], ["O", 0.6683, 0.8537, 0.9639], ["O", 0.8544, 0.1766, 0.9572], ["Ta", 0.4558, 0.1155, 0.9376], ["Ta", 0.4031, 0.4932, 0.7073], ["Mg", 0.1041, 0.886, 0.9235], ["O", 0.5625, 0.501, 0.7221], ["O", 0.1133, 0.7344, 0.9015], ["O", 0.9021, 0.8217, 0.9086], ["Ta", 0.7225, 0.3161, 0.8849], ["O", 0.8017, 0.2602, 0.8528], ["Mg", 0.8738, 0.0529, 0.66], ["O", 0.6771, 0.7996, 0.8617], ["O", 0.1433, 0.3275, 0.9602], ["O", 0.0325, 0.423, 0.7401], ["O", 0.5299, 0.9887, 0.7338], ["O", 0.4181, 0.7681, 0.9051], ["O", 0.741, 0.4331, 0.6885], ["O", 0.0887, 0.2833, 0.7779], ["Ta", 0.8332, 0.3649, 0.753], ["Ta", 0.2618, 0.25, 0.9011], ["O", 0.2246, 0.5012, 0.6898], ["O", 0.418, 0.5607, 0.8669], ["Ta", 0.0917, 0.7057, 0.7551], ["O", 0.329, 0.1185, 0.9638], ["O", 0.7102, 0.9761, 0.6887], ["O", 0.0871, 0.4801, 0.8609], ["O", 0.0098, 0.0058, 0.6396], ["Mg", 0.5248, 0.2983, 0.709], ["O", 0.1739, 0.3518, 0.6346], ["Ta", 0.0821, 0.1742, 0.8083], ["O", 0.8368, 0.6998, 0.6335], ["Ta", 0.7456, 0.043, 0.7269], ["O", 0.4883, 0.9701, 0.6337], ["O", 0.5586, 0.238, 0.8632], ["O", 0.977, 0.3887, 0.6757], ["O", 0.3283, 0.6561, 0.6371], ["O", 0.4722, 0.4775, 0.9641], ["O", 0.6235, 0.3284, 0.9624], ["Mg", 0.769, 0.583, 0.7158], ["O", 0.7018, 0.4424, 0.9099], ["O", 0.1327, 0.3144, 0.9026], ["O", 0.8112, 0.7265, 0.6856], ["O", 0.2231, 0.3661, 0.7303], ["O", 0.2876, 0.2397, 0.8118], ["Ta", 0.2574, 0.7351, 0.9308], ["O", 0.9685, 0.4555, 0.9623], ["Ta", 0.37, 0.0217, 0.6543], ["Ta", 0.0387, 0.6175, 0.8684], ["O", 0.8469, 0.5069, 0.868], ["O", 0.3703, 0.3377, 0.6865], ["O", 0.5517, 0.1696, 0.6757], ["O", 0.0875, 0.7247, 0.8381], ["O", 0.1633, 0.6009, 0.7769], ["O", 0.3404, 0.7109, 0.9629], ["O", 0.3911, 0.6083, 0.7453], ["Ta", 0.9819, 0.2775, 0.8635], ["O", 0.189, 0.871, 0.6367], ["O", 0.5543, 0.1798, 0.8035], ["O", 0.1587, 0.0666, 0.9062], ["O", 0.5519, 0.518, 0.6354], ["O", 0.521, 0.4238, 0.8269], ["Ta", 0.6011, 0.461, 0.9405], ["O", 0.9037, 0.5739, 0.7426], ["O", 0.3463, 0.1634, 0.6348], ["O", 0.6013, 0.6266, 0.9174], ["O", 0.2967, 0.796, 0.7425], ["O", 0.1517, 0.3009, 0.8442], ["O", 0.9215, 0.096, 0.8807], ["Mg", 0.5437, 0.1427, 0.7617], ["Ta", 0.439, 0.2, 0.8301], ["Ta", 0.3151, 0.9479, 0.7166], ["O", 0.9392, 0.1272, 0.7301], ["Mg", 0.0029, 0.8332, 0.6563], ["O", 0.8552, 0.3957, 0.7906], ["Ta", 0.0323, 0.3034, 0.7073], ["Mg", 0.5214, 0.8454, 0.6648], ["O", 0.3412, 0.2768, 0.8658], ["Ta", 0.4802, 0.8109, 0.7555], ["Mg", 0.2122, 0.1873, 0.6628]]}, "definitions": "The barrier for holes is the channel's valence edge less the insulator's, and that for electrons is the insulator's conduction edge less the channel's. By our own rule, the glass's valence edge passes over one filled level for every 20 anions, which in oxides usually puts it 0.2 to 0.7 eV under the highest, and with nitrogen can put it further. Its conduction edge passes over up to as many empty levels that are spread over fewer than ten atoms.", "run_times": ["r²SCAN and HSE06 on the channel's crystal (4 atoms): 11 s on 16 vCPUs (Intel Xeon).", "melt, quench and vibrations of the glass with PET-MAD, 6 runs (104 atoms): 2,149 to 2,491 s each on 4 vCPUs (AMD EPYC).", "r²SCAN relaxation of the glass in the DFT code, 6 runs (104 atoms): 191 to 600 s each on 16 vCPUs (AMD EPYC, Intel Xeon).", "levels of the glass in the DFT code, once with HSE06 and twice with dielectric-dependent PBE0, 6 runs (104 atoms): 211 to 455 s each on 16 vCPUs (AMD EPYC, Intel Xeon).", "melt and quench of the insulator on the channel with PET-MAD, 10 runs (290 atoms): 574 to 5,122 s each on 16 vCPUs (AMD EPYC, Intel Xeon).", "r²SCAN relaxation of the stack in the DFT code, 10 runs (380 atoms): 436 to 2,173 s each on 16 vCPUs (AMD EPYC, Intel Xeon)."]}